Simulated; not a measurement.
{"formula": "AgSn2Se4", "space_group": "Fd-3m", "property": "band gap", "method": {"name": "HSE06, without phonons or spin–orbit coupling, but for the values that name the coupling", "program": "dft", "known_error": "In our tests HSE06 closed several narrow gaps, of up to 0.3 eV, and an optical one of 0.75 eV. A zero can also be false where the real crystal has a lower symmetry."}, "notes": ["The calculation keeps the crystal's symmetry, so it could miss a gap that needs orbitals or charges to order, or atoms to pair."], "values": {"band_gap_eV": 0.0, "band_gap_with_spin_orbit_eV": 0.0}, "structure": {"origin_choice": 2, "cell": {"a": 11.374}, "sites": [["Ag", "8a", 0.125, 0.125, 0.125], ["Sn", "16d", 0.5, 0.5, 0.5], ["Se", "32e", 0.256, 0.256, 0.256]], "relaxed_in": "r²SCAN+rVV10", "starting_structure": "a calculated one from the Alexandria database"}, "ground_state": {"method": "r²SCAN+rVV10", "program": "dft", "energy_above_hull_meV_per_atom": 52, "band_gap_eV": 0.0, "band_gap_with_spin_orbit_eV": 0.0, "magnetic_order": "none"}, "notes_on_the_results": {"notes": ["When HSE06 is made self-consistent with spin–orbit coupling, there is still no gap."]}, "run_times": {"this_property": ["HSE06 single point with band energies (14 atoms, 4×4×4 k-mesh, bands at 1 k-point): 24 s on 16 vCPUs (AMD EPYC).", "HSE06 single point (14 atoms, 4×4×4 k-mesh): 26 s on 16 vCPUs (AMD EPYC).", "r²SCAN+SOC single point with band energies (14 atoms, 4×4×4 k-mesh, with a search for the band edges over many further k-points): 9 s on 16 vCPUs (AMD EPYC).", "HSE06+SOC single point (14 atoms, 4×4×4 k-mesh): 6.1 min on 32 vCPUs (Intel Xeon).", "r²SCAN single point, 2 runs (14 atoms): 11 s (3×3×3 k-mesh) and 29 s (6×6×6 k-mesh) on 4 vCPUs (Intel Xeon).", "r²SCAN single point with band energies (14 atoms, 5×5×5 k-mesh, bands at 29 k-points): 33 s on 4 vCPUs (Intel Xeon).", "Together these used 3.6 vCPU-hours."]}}